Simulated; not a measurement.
{"formula": "BaAgSeBr", "space_group": "R-3m", "property": "spin–orbit splittings at the band edges", "method": {"name": "r²SCAN with spin–orbit coupling", "program": "dft", "known_error": "In our tests on 11 semiconductors with no atom heavier than tellurium, r²SCAN's split-off energies were typically 5% under the measured ones (in Carrier and Wei, arXiv:cond-mat/0403409), while its gaps are usually too narrow, and its spin splittings have had only one test against measurement (Sakano et al., arXiv:1205.3005)."}, "notes": ["The bands, and so the gap, were made self-consistent with spin–orbit coupling, with no atom moved.", "The crystal has an inversion, which with time reversal keeps every level twofold, so no band's spins are split.", "The remaining notes are on the crystal's structure and ground state.", "r²SCAN+rVV10 puts Cu's and Ag's filled d levels too high, so such a compound's gap is typically 0.6 to 1.1 eV too narrow, and can close."], "structure": {"cell": {"a": 4.633, "c": 40.244}, "sites": [["Ag", "6c", 0, 0, 0.1902], ["Ba", "6c", 0, 0, 0.4096], ["Se", "6c", 0, 0, 0.1225], ["Br", "6c", 0, 0, 0.2991]], "relaxed_in": "r²SCAN+rVV10", "starting_structure": "a calculated one from the Alexandria database"}, "values": {"r²SCAN_gap_without_the_coupling_eV": 1.95, "r²SCAN_gap_with_the_coupling_eV": 1.87, "valence_top_at": "Γ", "conduction_bottom_at": "Γ", "valence_split_off_energy_eV": 0.18, "valence_spin_splitting_meV": 0, "valence_spin_splitting_coefficient_α_eV_Å": 0, "conduction_spin_splitting_meV": 0, "conduction_spin_splitting_coefficient_α_eV_Å": 0}, "ground_state": {"method": "r²SCAN+rVV10", "program": "dft", "energy_above_hull_meV_per_atom": 84, "magnetic_order": "none"}, "notes_on_the_results": {"notes": ["Without the coupling, the valence edge at Γ has three levels within 1.2 meV. With it, the second pair of levels there lies 16 meV lower than the first, and the third 187 meV lower. That fits one threefold level which the crystal field has split, with a split-off energy of 179 meV, though the levels' orbitals weren't examined.", "Without the coupling, the conduction edge isn't a threefold level that lies clear of the other bands, so it gets no split-off energy."]}, "run_times": {"this_property": ["r²SCAN single point, 2 runs (8 atoms): 6 s (49 k-points) and 11 s (169 k-points) on 4 vCPUs (Intel Xeon).", "r²SCAN single point with band energies, 2 runs (8 atoms, 49 k-points): 7 s (bands at 3 k-points) and 18 s (bands at 45 k-points) on 4 vCPUs (Intel Xeon).", "r²SCAN+SOC single point with band energies (8 atoms, 49 k-points, with a search for the band edges over many further k-points): 10 s on 16 vCPUs (Intel Xeon).", "Together these used 5.5 vCPU-minutes."]}}